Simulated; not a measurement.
{"series": "Responses to fields and strains: Fluorite oxides with 2 La on cation sites and 1 anion vacancy, in a cell of 32 formula units, as a (001) film at +1% strain", "what_changes": "the host", "about": "These values are gathered from the members' own records, and the series may have further members that aren't given here. A pair of members is compared in the methods that have both. The methods disagree on it if two put it in opposite orders, each by more than any stated margin, and it's otherwise too close to tell if one is within that margin. Signs are counted likewise. A percentage is null where the mean size is within the margin. Agreement between methods doesn't show that they're right.", "quantities": [{"quantity": "the polar phase's static permittivity normal to the film", "methods_and_checks": ["DFT, for one domain at 0 K, from structures that the learned potential PET-MAD proposed. Each functional has its own relaxations. Against measurements, the static permittivity of stress-free cells in r²SCAN+rVV10 had errors of −31 to +145% (8 values) in HfO2 and its alloys and −11 to +27% (6 values) in ZrO2 and its alloys."], "members": [{"member": "Hf0.5Zr0.5O2", "r²SCAN+rVV10": 26.3, "r²SCAN": 27.4, "PBEsol": 27.3, "LDA": 25.4}, {"member": "HfO2", "r²SCAN+rVV10": 23.8, "r²SCAN": 24.9, "PBEsol": 24.8, "LDA": 23.1}, {"member": "ZrO2", "r²SCAN+rVV10": 29.6, "r²SCAN": 30.8, "PBEsol": 30.5, "LDA": 28.4}], "agreement": {"margin": 0.3, "all methods": {"on_each_member's_sign": {"agree": 3, "disagree": 0}, "on_each_pair's_order": {"agree": 3, "disagree": 0}}, "r²SCAN against r²SCAN+rVV10": {"on_each_member's_sign": {"agree": 3, "disagree": 0}, "on_each_pair's_order": {"agree": 3, "disagree": 0}, "mean_difference": 1.13, "mean_absolute_difference_as_percent_of_the_mean_size": 4.3, "mean_absolute_difference_in_changes_between_members_as_percent_of_their_mean_size": 1.7}, "PBEsol against r²SCAN+rVV10": {"on_each_member's_sign": {"agree": 3, "disagree": 0}, "on_each_pair's_order": {"agree": 3, "disagree": 0}, "mean_difference": 0.967, "mean_absolute_difference_as_percent_of_the_mean_size": 3.6, "mean_absolute_difference_in_changes_between_members_as_percent_of_their_mean_size": 1.7}, "LDA against r²SCAN+rVV10": {"on_each_member's_sign": {"agree": 3, "disagree": 0}, "on_each_pair's_order": {"agree": 3, "disagree": 0}, "mean_difference": -0.933, "mean_absolute_difference_as_percent_of_the_mean_size": 3.5, "mean_absolute_difference_in_changes_between_members_as_percent_of_their_mean_size": 8.6}}}, {"quantity": "the polar phase's e33, in C/m²", "methods_and_checks": ["DFT, for one domain at 0 K, from structures that the learned potential PET-MAD proposed. Each functional has its own relaxations. Signs are for an axis along the polarisation, as counted from the fluorite structure. This quantity wasn't checked against measurements in HfO2 or ZrO2."], "members": [{"member": "Hf0.5Zr0.5O2", "r²SCAN+rVV10": -1.81, "r²SCAN": -1.71, "PBEsol": -1.73, "LDA": -1.88}, {"member": "HfO2", "r²SCAN+rVV10": -1.74, "r²SCAN": -1.71, "PBEsol": -1.68, "LDA": -1.77}, {"member": "ZrO2", "r²SCAN+rVV10": -1.95, "r²SCAN": -1.8, "PBEsol": -1.84, "LDA": -2.04}], "agreement": {"margin": 0.015, "all methods": {"on_each_member's_sign": {"agree": 3, "disagree": 0}, "on_each_pair's_order": {"agree": 2, "disagree": 0, "too_close_to_tell": 1}}, "r²SCAN against r²SCAN+rVV10": {"on_each_member's_sign": {"agree": 3, "disagree": 0}, "on_each_pair's_order": {"agree": 2, "disagree": 0, "too_close_to_tell": 1}, "mean_difference": 0.0933, "mean_absolute_difference_as_percent_of_the_mean_size": 5.1, "mean_absolute_difference_in_changes_between_members_as_percent_of_their_mean_size": 57.1}, "PBEsol against r²SCAN+rVV10": {"on_each_member's_sign": {"agree": 3, "disagree": 0}, "on_each_pair's_order": {"agree": 3, "disagree": 0}, "mean_difference": 0.0833, "mean_absolute_difference_as_percent_of_the_mean_size": 4.5, "mean_absolute_difference_in_changes_between_members_as_percent_of_their_mean_size": 23.8}, "LDA against r²SCAN+rVV10": {"on_each_member's_sign": {"agree": 3, "disagree": 0}, "on_each_pair's_order": {"agree": 3, "disagree": 0}, "mean_difference": -0.0633, "mean_absolute_difference_as_percent_of_the_mean_size": 3.5, "mean_absolute_difference_in_changes_between_members_as_percent_of_their_mean_size": 28.6}}}, {"quantity": "the polar phase's d33 with its plane clamped, in pm/V", "methods_and_checks": ["DFT, for one domain at 0 K, from structures that the learned potential PET-MAD proposed. Each functional has its own relaxations. Signs are for an axis along the polarisation, as counted from the fluorite structure. This quantity wasn't checked against measurements in HfO2 or ZrO2."], "members": [{"member": "Hf0.5Zr0.5O2", "r²SCAN+rVV10": -5.33, "r²SCAN": -5.02, "PBEsol": -5.26, "LDA": -5.55}, {"member": "HfO2", "r²SCAN+rVV10": -4.91, "r²SCAN": -4.82, "PBEsol": -4.93, "LDA": -5.01}, {"member": "ZrO2", "r²SCAN+rVV10": -5.89, "r²SCAN": -5.39, "PBEsol": -5.72, "LDA": -6.16}], "agreement": {"margin": 0.05, "all methods": {"on_each_member's_sign": {"agree": 3, "disagree": 0}, "on_each_pair's_order": {"agree": 3, "disagree": 0}}, "r²SCAN against r²SCAN+rVV10": {"on_each_member's_sign": {"agree": 3, "disagree": 0}, "on_each_pair's_order": {"agree": 3, "disagree": 0}, "mean_difference": 0.3, "mean_absolute_difference_as_percent_of_the_mean_size": 5.6, "mean_absolute_difference_in_changes_between_members_as_percent_of_their_mean_size": 41.8}, "PBEsol against r²SCAN+rVV10": {"on_each_member's_sign": {"agree": 3, "disagree": 0}, "on_each_pair's_order": {"agree": 3, "disagree": 0}, "mean_difference": 0.0733, "mean_absolute_difference_as_percent_of_the_mean_size": 1.6, "mean_absolute_difference_in_changes_between_members_as_percent_of_their_mean_size": 19.4}, "LDA against r²SCAN+rVV10": {"on_each_member's_sign": {"agree": 3, "disagree": 0}, "on_each_pair's_order": {"agree": 3, "disagree": 0}, "mean_difference": -0.197, "mean_absolute_difference_as_percent_of_the_mean_size": 3.7, "mean_absolute_difference_in_changes_between_members_as_percent_of_their_mean_size": 17.3}}}, {"quantity": "the monoclinic phase's static permittivity normal to the film, with its long axis (when stress-free) along the film's normal and its twofold axis in the film's plane", "methods_and_checks": ["DFT, for one domain at 0 K, from structures that the learned potential PET-MAD proposed. Each functional has its own relaxations. Against measurements, the static permittivity of stress-free cells in r²SCAN+rVV10 had errors of −31 to +145% (8 values) in HfO2 and its alloys and −11 to +27% (6 values) in ZrO2 and its alloys."], "members": [{"member": "Hf0.5Zr0.5O2", "r²SCAN+rVV10": 16.8, "r²SCAN": 17.3, "PBEsol": 17.4, "LDA": 16.3}, {"member": "HfO2", "r²SCAN+rVV10": 15.8, "r²SCAN": 16.4, "PBEsol": 16.5, "LDA": 15.6}, {"member": "ZrO2", "r²SCAN+rVV10": 17.8, "r²SCAN": 18.3, "PBEsol": 18.4, "LDA": 17.2}], "agreement": {"margin": 0.2, "all methods": {"on_each_member's_sign": {"agree": 3, "disagree": 0}, "on_each_pair's_order": {"agree": 3, "disagree": 0}}, "r²SCAN against r²SCAN+rVV10": {"on_each_member's_sign": {"agree": 3, "disagree": 0}, "on_each_pair's_order": {"agree": 3, "disagree": 0}, "mean_difference": 0.533, "mean_absolute_difference_as_percent_of_the_mean_size": 3.2, "mean_absolute_difference_in_changes_between_members_as_percent_of_their_mean_size": 5.0}, "PBEsol against r²SCAN+rVV10": {"on_each_member's_sign": {"agree": 3, "disagree": 0}, "on_each_pair's_order": {"agree": 3, "disagree": 0}, "mean_difference": 0.633, "mean_absolute_difference_as_percent_of_the_mean_size": 3.8, "mean_absolute_difference_in_changes_between_members_as_percent_of_their_mean_size": 5.0}, "LDA against r²SCAN+rVV10": {"on_each_member's_sign": {"agree": 3, "disagree": 0}, "on_each_pair's_order": {"agree": 3, "disagree": 0}, "mean_difference": -0.433, "mean_absolute_difference_as_percent_of_the_mean_size": 2.6, "mean_absolute_difference_in_changes_between_members_as_percent_of_their_mean_size": 20.0}}}]}